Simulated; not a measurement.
{"formula": "Ti3GaC2", "space_group": "P6_3/mmc", "property": "a calculation that gave no result", "of": {"calculation": "a search for hops in a learned potential", "settings": {"ion": "Ti", "by": "vacancy"}}, "method": {"name": "a search for hops in a learned potential, for the crystal as relaxed in r²SCAN", "program": "UPET 0.3.1, and the DFT code"}, "structure": {"cell": {"a": 3.078, "c": 18.25}, "sites": [["Ti", "2a", 0, 0, 0], ["Ti", "4f", "1/3", "2/3", 0.1296], ["Ga", "2b", 0, 0, 0.25], ["C", "4f", "1/3", "2/3", 0.5709]], "relaxed_in": "r²SCAN", "starting_structure": "a calculated one from the Materials Cloud three-dimensional crystals database, as copied in the data set Massive Atomic Diversity"}, "ground_state": {"method": "r²SCAN", "program": "dft", "energy_above_hull_meV_per_atom": 0, "magnetic_order": "none"}, "notes_on_the_results": {"notes": ["No barrier is given for Ti by vacancies in all three directions, since the lowest path that was found between Ti's own sites needs a hop of 4.40 Å, while Ga's lie 2.83 Å from them, so that a cycle of jumps through those, which isn't tried, may be lower. So DFT had no sound path to calculate. The search ran in the learned potential PET-MAD, in a supercell of 108 atoms that repeats every 9.2 Å, with the crystal's lattice held. The vacancy and its saddles were then relaxed again in a cell of 324 atoms (16.0 Å), whose energies are given. The vacancy is lowest at Ti2. It is 1.98 eV higher at Ti1. Energies are counted from the vacancy's lowest form. The vacancy's lowest hops are one from Ti2 to Ti2, of 3.08 Å along a, with its saddle at 3.20 eV; one from Ti2 to Ti2, of 4.40 Å along c, at 4.20 eV; one from Ti2 to Ti1, of 2.96 Å, at 4.77 eV. Of 6 candidate hops, 3 were followed to a saddle. As the potential relaxes them, without DFT, the hops that it followed to a saddle cross the crystal in all three directions at 4.77 eV, which fails a check and may be far off. That figure doesn't count as a value. Every barrier, place, length and energy here, but the perfect crystal's, comes from structures that the learned potential relaxed and DFT didn't. In the supercell the potential has 3.25 eV for the saddle that limits its own easiest path, and on the same structures, with no atom moved, a second potential, PET-OMat, has 3.32 eV."]}, "run_times": {"this_calculation": ["The learned potential PET-MAD, relaxations and nudged elastic bands for a vacancy's hops (107 atoms, at least 3 paths, minima and saddles relaxed again with 323 atoms): 3.6 min on 16 vCPUs (AMD EPYC)."]}}